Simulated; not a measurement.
{"material": "amorphous SiO₂/largely crystalline HfO₂ with an oxide layer of 75% In and 25% Ca", "family": "dipole layers between amorphous silica and largely crystalline hafnia", "design": {"dopant": "Ca", "codopant": "In", "share": 75}, "added_cations_1e14_per_cm2": {"Ca": 1.81, "In": 5.44}, "method": "Learned potentials made this structure. NEP89 quenched the two films, and PET-MAD relaxed them, and then, with every mass set to 25 u, melted the middle of the stack at 5000 K, held it at 3200 K for 4.5 ps, cooled it to 1400 K in 9 ps and then to 100 K, and relaxed it. r²SCAN at 500 eV (PAW, Γ point, dipole correction) then relaxed it for up to 12 steps, towards 0.12 eV/Å. Atoms tagged 0 stayed where the potentials put them, and those tagged 2 moved as one body. The undoped stacks' and crystalline oxides' values were calculated beforehand in the DFT code, with the same PAW files. A threshold shift is the vacuum step of a blank, which is the same stack with a layer of HfO₂, less this stack's.", "check_against_measurements": "This method missed its check: for six elements, differences between mean shifts were 0.32 V off, where 0.25 was allowed and predicting no change gives 0.44. That supports a large change's direction, and not its size. The other quantities are unchecked. No measured shift was compared for Ca. No measured shift was compared for In.", "limits": "There is no silicon channel, gate metal or fixed charge, and the layer was put at the interface by hand. The potentials have no explicit long-range electrostatics. PET-MAD's energies favour large dipoles more than r²SCAN's do, so it probably exaggerates differences between layers. The slab's free faces can set its gap. The melt's height is fixed by an assumed volume for each oxide, which the added thickness mostly repeats.", "note": "This is one small glass. Its step scatters from glass to glass by 0.6 to 1.2 V, depending on the layer, so only the mean of many is a prediction. A state's shares are as the DFT code divides it among the atoms, and another division would give other shares.", "zero_of_the_shifts": "The blank only adds HfO₂ to HfO₂, which should shift nothing, yet its vacuum step lies 0.26 ± 0.05 V from that of the stack with no layer, for an unknown cause. So the zero of these shifts is unsure by about that much, and those from the blank were mostly more negative than the measured ones.", "threshold_shift_of_all_cells_V": {"mean": -0.485, "standard_error": 0.079, "cells": 127, "mean_from_the_stack_with_no_layer": -0.219}, "r2SCAN": {"vacuum_step_hafnia_less_silica_eV": 1.354, "slab_gap_eV": 1.76, "highest_filled_state_shares": {"Si": 0.0, "O": 0.94, "Hf": 0.06, "In": 0.0, "Ca": 0.0}, "lowest_empty_state_shares": {"Si": 0.21, "O": 0.53, "Hf": 0.01, "In": 0.24, "Ca": 0.0}, "threshold_shift_V": -2.954, "largest_force_left_eV_per_angstrom": 1.191, "dopants": {"Ca": {"effective_coordination_number": 5.84, "oxygen_bond_angstrom": 2.435, "share_of_its_oxygens_on_Si": 0.5, "share_of_its_oxygens_on_Hf": 0.58}, "In": {"effective_coordination_number": 5.06, "oxygen_bond_angstrom": 2.172, "share_of_its_oxygens_on_Si": 0.39, "share_of_its_oxygens_on_Hf": 0.71}}, "Si_O_Si_bridges": 41, "oxygens_on_one_Si": 13, "O_O_bonds": 0}, "structure_from_the_learned_potentials": {"cell_angstrom": [10.5, 10.5, 29.0], "elements": "Si Si Si Si O Si O O O O O O O O Si O Si O O O O Si Si O Si O Si Si O Si O Si O O Si O O Si Si O Si O O O Si O Si O O O O O O O O Si O O O Si O O O O O O Si O O O Si O O O O Hf Hf Hf O O Hf O Hf O Hf O O Hf O O Hf Hf O O Hf Hf O O Hf Hf O O O O Hf O O Hf O Hf O O Hf O O O O O O O Hf O O O O Hf Hf O O O O O Hf Hf O O O O O O O O Hf Hf In O Ca In O O Ca O O O In In O O O O In In O", "tags": "1011010101001010100110011001000000101001000111001101111100101101010111101222222221111221111221211111112211122121212122121112112122111222121222221111111111111111111", "positions_angstrom": [[5.349, 2.455, 12.246], [0.029, 0.477, 6.308], [2.933, 4.047, 12.132], [1.324, 1.119, 9.909], [0.359, 4.674, 5.669], [9.414, 2.707, 11.065], [9.82, 3.483, 7.691], [8.9, 1.334, 11.742], [0.684, 6.24, 7.879], [6.617, 2.282, 13.197], [0.181, 1.954, 5.657], [3.672, 9.9, 7.961], [0.122, 7.268, 10.253], [10.15, 7.222, 5.68], [4.606, 3.853, 9.663], [7.643, 7.976, 5.758], [10.111, 6.53, 9.002], [6.54, 6.491, 7.556], [8.519, 3.264, 5.388], [5.022, 0.204, 9.955], [9.056, 1.991, 16.037], [5.299, 6.483, 8.568], [2.772, 0.63, 7.359], [2.557, 5.614, 12.604], [8.809, 10.223, 11.638], [7.267, 3.893, 7.611], [9.726, 9.904, 8.829], [2.837, 6.382, 14.113], [4.418, 3.445, 8.06], [9.18, 8.419, 6.185], [9.658, 9.838, 5.509], [4.358, 3.107, 6.49], [4.987, 6.878, 5.478], [2.139, 1.494, 8.587], [9.119, 5.068, 13.195], [1.559, 10.446, 6.517], [4.604, 0.938, 12.406], [0.732, 6.16, 6.249], [6.57, 6.749, 5.968], [5.22, 7.997, 9.16], [3.713, 6.039, 6.14], [9.44, 8.628, 7.804], [3.912, 6.239, 7.744], [5.458, 2.827, 10.63], [4.363, 9.34, 9.325], [7.957, 7.858, 18.853], [8.556, 4.02, 8.566], [9.779, 0.637, 7.753], [4.375, 3.64, 12.814], [10.461, 0.918, 14.242], [2.232, 6.563, 5.747], [0.292, 2.276, 10.31], [5.398, 5.3, 9.653], [10.297, 9.559, 12.193], [8.376, 3.151, 9.88], [0.501, 10.03, 13.626], [7.074, 5.351, 5.318], [8.817, 5.601, 8.889], [10.009, 6.456, 12.955], [9.993, 3.36, 6.08], [7.627, 5.657, 13.308], [2.478, 1.038, 11.016], [3.708, 4.437, 5.792], [0.645, 10.138, 9.607], [3.584, 1.677, 6.401], [2.708, 7.9, 13.479], [7.146, 3.866, 5.986], [3.188, 4.068, 10.492], [3.424, 9.164, 10.722], [8.653, 9.818, 10.037], [3.86, 0.234, 11.15], [5.812, 2.971, 5.756], [2.904, 3.075, 17.884], [0.696, 6.763, 23.63], [7.699, 6.763, 23.622], [4.199, 0.144, 22.152], [5.948, 2.809, 23.252], [7.698, 0.146, 22.154], [5.948, 4.279, 21.86], [9.45, 6.808, 21.667], [9.447, 2.808, 23.259], [7.689, 9.686, 12.625], [4.434, 1.898, 17.166], [7.476, 6.909, 16.052], [3.466, 9.58, 14.764], [5.949, 6.807, 21.667], [9.449, 4.279, 21.868], [2.443, 6.447, 19.642], [0.495, 0.207, 19.84], [4.136, 5.266, 20.054], [9.849, 0.03, 16.221], [7.699, 5.394, 22.149], [7.694, 3.956, 23.68], [5.417, 9.381, 14.679], [0.699, 5.396, 22.155], [5.821, 4.444, 19.413], [5.406, 9.293, 17.9], [3.482, 0.992, 15.453], [9.998, 3.875, 16.441], [2.988, 4.6, 16.397], [8.054, 9.771, 15.376], [1.66, 6.146, 15.188], [2.445, 1.56, 21.67], [2.447, 9.532, 21.868], [1.373, 1.69, 18.63], [1.682, 8.167, 18.806], [2.617, 6.024, 17.655], [0.696, 0.146, 22.155], [5.95, 1.556, 21.669], [8.03, 6.042, 17.965], [2.444, 6.81, 21.671], [9.493, 4.372, 14.579], [4.198, 5.395, 22.151], [4.128, 8.187, 19.849], [4.2, 6.761, 23.625], [7.977, 4.033, 17.149], [9.447, 9.531, 21.863], [4.199, 3.954, 23.678], [3.363, 0.658, 18.568], [5.949, 9.528, 21.863], [7.658, 2.041, 17.476], [7.62, 10.069, 20.116], [7.605, 5.168, 19.883], [0.698, 1.514, 23.63], [9.949, 5.819, 17.183], [9.37, 9.531, 19.314], [2.448, 2.808, 23.255], [5.901, 2.594, 18.546], [7.697, 9.205, 23.68], [0.695, 9.206, 23.68], [0.868, 5.512, 20.07], [8.756, 0.428, 18.004], [3.365, 9.207, 18.322], [2.447, 8.058, 23.256], [4.199, 9.203, 23.679], [0.698, 3.956, 23.682], [1.077, 0.738, 16.953], [7.698, 1.513, 23.629], [4.675, 3.572, 16.084], [4.197, 1.512, 23.624], [2.448, 4.281, 21.866], [9.448, 1.559, 21.673], [5.948, 8.057, 23.252], [9.447, 8.057, 23.253], [6.6, 8.704, 16.439], [9.517, 4.002, 11.989], [8.435, 7.793, 14.046], [1.833, 1.966, 14.427], [6.29, 1.289, 16.257], [10.486, 2.974, 18.211], [6.334, 4.979, 15.168], [2.081, 10.367, 13.425], [10.025, 8.849, 17.416], [4.138, 5.84, 14.85], [1.086, 7.356, 12.101], [6.193, 8.454, 19.868], [2.881, 8.681, 16.375], [1.44, 3.524, 15.698], [5.988, 5.636, 17.894], [1.83, 3.077, 12.708], [6.801, 0.497, 14.225], [0.943, 7.356, 16.879], [0.148, 8.934, 14.751]]}, "structure_after_r2SCAN": {"cell_angstrom": [10.5, 10.5, 29.0], "elements": "Si Si Si Si O Si O O O O O O O O Si O Si O O O O Si Si O Si O Si Si O Si O Si O O Si O O Si Si O Si O O O Si O Si O O O O O O O O Si O O O Si O O O O O O Si O O O Si O O O O Hf Hf Hf O O Hf O Hf O Hf O O Hf O O Hf Hf O O Hf Hf O O Hf Hf O O O O Hf O O Hf O Hf O O Hf O O O O O O O Hf O O O O Hf Hf O O O O O Hf Hf O O O O O O O O Hf Hf In O Ca In O O Ca O O O In In O O O O In In O", "tags": "1011010101001010100110011001000000101001000111001101111100101101010111101222222221111221111221211111112211122121212122121112112122111222121222221111111111111111111", "positions_angstrom": [[5.353, 2.496, 12.176], [0.029, 0.477, 6.308], [2.834, 3.902, 12.032], [1.319, 1.102, 9.916], [0.359, 4.674, 5.669], [9.329, 2.692, 11.069], [9.82, 3.483, 7.691], [8.713, 1.367, 11.748], [0.684, 6.24, 7.879], [6.548, 2.369, 13.219], [0.181, 1.954, 5.657], [3.672, 9.9, 7.961], [0.082, 7.122, 10.42], [10.15, 7.222, 5.68], [4.594, 3.843, 9.644], [7.643, 7.976, 5.758], [10.181, 6.427, 9.112], [6.54, 6.491, 7.556], [8.519, 3.264, 5.388], [5.069, 0.254, 9.875], [8.885, 1.994, 15.944], [5.299, 6.483, 8.568], [2.772, 0.63, 7.359], [2.375, 5.402, 12.401], [8.621, 10.263, 11.538], [7.267, 3.893, 7.611], [9.726, 9.904, 8.829], [2.481, 6.155, 13.864], [4.418, 3.445, 8.06], [9.18, 8.419, 6.185], [9.658, 9.838, 5.509], [4.358, 3.107, 6.49], [4.987, 6.878, 5.478], [2.139, 1.494, 8.587], [8.542, 4.973, 13.105], [1.559, 10.446, 6.517], [4.656, 0.954, 12.345], [0.732, 6.16, 6.249], [6.57, 6.749, 5.968], [5.274, 8.016, 9.108], [3.713, 6.039, 6.14], [9.44, 8.628, 7.804], [3.912, 6.239, 7.744], [5.508, 2.846, 10.58], [4.423, 9.355, 9.301], [6.984, 7.856, 18.186], [8.556, 4.02, 8.566], [9.779, 0.637, 7.753], [4.323, 3.629, 12.72], [10.512, 0.858, 14.306], [2.232, 6.563, 5.747], [0.245, 2.207, 10.386], [5.354, 5.31, 9.666], [10.085, 9.686, 12.102], [8.364, 3.075, 9.812], [0.433, 10.042, 13.476], [7.074, 5.351, 5.318], [8.817, 5.601, 8.889], [9.002, 6.522, 12.803], [9.993, 3.36, 6.08], [6.94, 5.201, 13.058], [2.535, 1.023, 10.949], [3.708, 4.437, 5.792], [0.643, 10.125, 9.6], [3.584, 1.677, 6.401], [2.631, 7.673, 13.262], [7.146, 3.866, 5.986], [3.144, 3.896, 10.403], [3.546, 9.177, 10.709], [8.562, 9.903, 9.937], [3.916, 0.242, 11.085], [5.812, 2.971, 5.756], [2.903, 2.895, 17.97], [-0.161, 6.877, 23.083], [6.842, 6.876, 23.076], [3.342, 0.258, 21.605], [5.091, 2.922, 22.706], [6.842, 0.26, 21.607], [5.091, 4.393, 21.313], [8.594, 6.921, 21.12], [8.591, 2.922, 22.712], [7.363, 9.682, 12.32], [4.203, 1.378, 17.089], [6.57, 6.833, 15.674], [3.312, 9.218, 14.494], [5.093, 6.92, 21.12], [8.592, 4.393, 21.322], [1.633, 6.449, 19.087], [-0.197, 0.134, 19.536], [3.345, 5.281, 19.511], [9.605, 0.07, 16.127], [6.842, 5.507, 21.602], [6.838, 4.07, 23.133], [5.306, 9.16, 14.277], [-0.158, 5.509, 21.608], [4.969, 4.201, 19.028], [4.676, 9.811, 17.254], [3.096, 0.489, 15.508], [9.726, 3.9, 16.315], [2.83, 4.276, 16.47], [7.879, 9.747, 15.126], [0.935, 6.2, 14.417], [1.588, 1.673, 21.123], [1.59, 9.646, 21.322], [1.106, 1.611, 18.777], [0.951, 8.143, 18.253], [1.565, 5.73, 17.152], [-0.16, 0.26, 21.608], [5.093, 1.67, 21.122], [7.162, 5.901, 17.371], [1.588, 6.924, 21.124], [9.039, 4.386, 14.487], [3.342, 5.508, 21.604], [3.403, 8.036, 19.019], [3.343, 6.874, 23.078], [7.59, 3.94, 16.893], [8.59, 9.644, 21.316], [3.342, 4.067, 23.131], [2.964, 0.517, 18.78], [5.092, 9.642, 21.316], [7.324, 2.003, 17.289], [6.858, 9.986, 19.574], [6.605, 5.304, 19.35], [-0.159, 1.627, 23.083], [9.18, 5.883, 16.844], [8.705, 9.382, 18.999], [1.591, 2.922, 22.708], [5.586, 2.358, 18.329], [6.84, 9.318, 23.133], [-0.162, 9.32, 23.134], [-0.009, 5.645, 19.566], [8.422, 0.428, 17.812], [2.508, 9.292, 17.758], [1.59, 8.172, 22.71], [3.342, 9.317, 23.132], [-0.158, 4.07, 23.136], [0.896, 0.343, 17.15], [6.842, 1.627, 23.082], [4.063, 2.853, 15.595], [3.341, 1.625, 23.077], [1.592, 4.394, 21.319], [8.591, 1.673, 21.126], [5.092, 8.17, 22.706], [8.59, 8.171, 22.706], [6.327, 8.892, 16.325], [9.307, 4.016, 11.956], [7.02, 7.562, 13.52], [1.962, 1.888, 14.436], [6.104, 1.191, 16.001], [10.41, 2.934, 18.021], [5.664, 4.356, 14.761], [2.018, 10.235, 13.209], [9.338, 8.757, 17.092], [3.557, 5.499, 14.842], [0.292, 7.282, 12.654], [5.343, 8.477, 19.39], [2.464, 8.296, 15.974], [1.21, 3.483, 15.595], [5.05, 4.957, 17.204], [1.824, 2.85, 12.65], [6.605, 0.435, 13.983], [0.244, 7.261, 16.323], [0.079, 8.746, 14.378]]}, "run_times": ["melt and quench of 2 cells with the learned potential PET-MAD, 64 runs (163 atoms): 2,152 to 5,158 s each on 4 vCPUs (AMD EPYC, Intel Xeon).", "r²SCAN relaxation, 127 runs (163 atoms): 127 to 1,056 s each on 16 vCPUs (AMD EPYC, Intel Xeon).", "HSE06 single point, 4 runs (163 atoms): 449 to 488 s each on 16 vCPUs (AMD EPYC)."]}